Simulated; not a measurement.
{"subject": "Diffusion of one W adatom on Cu(111) with a quarter monolayer of I", "series": ["Adatoms on Cu(111) with a quarter monolayer of I, in which the adatom changes", "W adatoms on Cu(111), with a quarter monolayer of an adsorbate, in which the adsorbate changes"], "substrate": "The cell has Cu₆₄I₄ and one adatom, in 10.07 × 10.07 Å at 60°, and is 23.6 Å high. It was cut from the fcc crystal (a = 3.561 Å in r²SCAN+rVV10), with close-packed rows along x, and its lowest 32 atoms are held. The added element's arrangement is a chosen model, p(2×2) and begun in the fcc hollows, and wasn't compared with others, such as mixed, clustered or misfitted ones. The clean slab was relaxed in each semilocal method, also from one random shake, which found nothing lower by over 0.02 eV. No other reconstruction was tried, whatever the real face does.", "method": {"r²SCAN+rVV10": "Plane-wave PAW in the DFT code, with a cutoff of 450 eV (the middle of a smooth one), 3 × 3 k-points centred on Γ, Gaussian smearing of 0.15 eV extrapolated to zero, and a dipole correction. Spin is collinear, with a free moment. Each site and saddle is converged to 0.03 eV/Å on DFT's own forces, and each saddle's DFT curvature along its path is negative or nearly zero, unless a doubt says otherwise. Forces had an SCF tolerance of 1e-6 eV an atom, which is looser than the default. Each energy had the default, and the program's search for lower electronic states.", "PBEsol": "Converged in the same way at its own lattice constant (+0.1%), with a cutoff of 420 eV. r²SCAN+rVV10's points didn't give its barriers, so it had a search of its own, from those paths.", "RPBE": "Converged in the same way at its own lattice constant (+3.2%), with a cutoff of 420 eV. r²SCAN+rVV10's points didn't give its barriers, so it had a search of its own, from those paths.", "search": "The learned potential PET-MAD-S v1.6.0 and then PET-OMat-S v1.0.0, corrected to this case's 115 r²SCAN+rVV10 points, proposed the structures. From 9 unlike places it found 19 sites and traced 28 paths between sites. Exchange with the surface's atoms isn't covered. Every energy here is DFT's, but which sites a saddle joins, and the stability of each point in other directions, rest on that corrected potential.", "left_out": "The energies have no zero-point or thermal part, and no spin–orbit coupling. The cell is neutral, and the surface has no defects but those named."}, "known_errors": ["No measurement on a strained, capped, alloyed or partly covered metal was compared. Against 87 measured barriers on flat faces, mostly of metals, r²SCAN+rVV10's median error is 26% (0.08 eV), more often too high than too low, which misses our mark of 20%. Between cases that share an adatom or a substrate and differ by over 0.1 eV, it has the right order in 169 of 186 pairs, with a mean error of 47% of the mean difference. The measurements have errors too, and those of different laboratories sometimes differ severalfold. On the 67 that all three have, the median errors are 25% in r²SCAN+rVV10, 26% in PBEsol and 19% in RPBE.", "Against 26 measured adsorption energies of metal atoms, nearly all on metals, r²SCAN+rVV10's median error is 26% (0.53 eV; always guessing the measured median gives 15%), and it binds too strongly in 21. That misses our mark of 10%.", "A harder search from other starts, begun on another potential, was made for 24 random cases of this sort. It changed none of 31 barriers by over 0.03 eV, and 2 more had a value in only one of the searches. Rearranged structures are only met by chance, and it met one over 0.1 eV below the usual search's lowest in 1 of those cases. In one its lowest site was 1.6 eV (20%) higher.", "In 15 random cases on flat metals, two more layers with a finer k-mesh and more vacuum changed barriers by a mean of 0.01 eV (2% of their mean size) and at most 0.03 eV, and adsorption energies by a mean of 0.04 eV (1% or less of their mean size) and at most 0.14 eV. In 1 case the larger cell gave no barrier. In one more the two cells' lowest sites were unlike structures, 2.8 eV apart.", "In 11 random cases on flat metals, a wider cell changed barriers by a mean of 0.01 eV (3% of their mean size) and at most 0.07 eV, and adsorption energies by a mean of 0.04 eV (1% of their mean size) and at most 0.11 eV. In one more the two cells' lowest sites were unlike structures, 1.1 eV apart."], "meanings": "An adsorption energy is from the clean slab and the free atom, and is negative where the atom binds. A barrier for hopping is the highest saddle on the lowest route that was found from the adatom's lowest site to a copy of it, less that site's energy. A structure counts as rearranged, and not as a site, if an atom of the slab has left its place, or if the adatom lies over 2 Å below where it would touch the slab from above (by covalent radii). The capping I isn't counted in that height, so a site may lie between the caps or under them. At a site the I may have moved to the next hollow, but not off the slab.", "doubts": ["Some of these results are doubtful; see the notes after them."], "energies_eV": {"barrier for hopping, in the easiest direction": {"r²SCAN+rVV10": 0.437, "PBEsol": 0.281, "RPBE": 0.309}, "adsorption energy": {"r²SCAN+rVV10": -4.814, "PBEsol": -5.25, "RPBE": -4.279}, "adsorption energy in the rearranged structure": {"r²SCAN+rVV10": -4.83}}, "agreement_between_methods": ["They agree on the sign of each energy that more than one of them gives."], "routes_in_r²SCAN+rVV10": {"barrier for hopping, in the easiest direction": "Routes of this height span the whole plane. On the corrected potential one of them has 13 moves, of 0.6, 0.2, 0.5, 0.3, 0.2, 0.6, 0.6, 0.3, 0.2, 1.2, 0.2, 0.3 and 0.6 Å, and advances by (5.0, 0.0) Å. A move of under 0.3 Å is the surface's own rearrangement, such as a dimer's flip."}, "sites_and_saddles_in_r²SCAN+rVV10": {"lowest site": {"nearest_neighbours_A": "2 Cu at 2.62, 1 Cu at 2.63, 1 I at 2.76, 2 I at 2.81, 1 I at 2.83", "height_over_the_clean_slab's_outermost_atom_A": -0.13, "most_displaced_atom_of_the_slab": "I, by 1.75 Å, with its neighbours 1 Cu at 2.67, 1 W at 2.76 Å", "adatom's_Bader_charge_e": 0.87, "adatom's_Hirshfeld_moment_muB": 2.17, "cell's_moment_muB": 3.13, "change_in_the_work_function_eV": -0.32, "atoms_around_the_adatom_A": "W 0.00 0.00 0.00; Cu 1.24 -0.74 -2.19; Cu -0.01 1.45 -2.19; Cu -1.27 -0.74 -2.19; I 0.00 -2.69 0.63; I 2.78 0.10 0.38; I -2.78 0.09 0.38; I -0.01 2.82 0.29; Cu -0.01 -2.92 -2.03; Cu 2.52 1.44 -2.09; Cu -2.55 1.45 -2.09"}, "saddle of the hop": {"energy_over_the_lowest_site_eV": 0.437, "place": "0.2 Å from the site atop an atom", "nearest_neighbours_A": "1 Cu at 2.32, 1 I at 2.67, 2 I at 2.70", "height_over_the_clean_slab's_outermost_atom_A": -0.25, "most_displaced_atom_of_the_slab": "I, by 0.62 Å", "adatom's_Bader_charge_e": 0.89, "adatom's_Hirshfeld_moment_muB": 1.88, "cell's_moment_muB": 2.6, "change_in_the_work_function_eV": -0.36, "adatom's_rough_share_of_the_motion_along_the_path": 0.32, "atoms_around_the_adatom_A": "W 0.00 0.00 0.00; Cu -0.20 0.11 -2.31; I 2.25 -1.29 0.65; I -2.40 -1.03 0.67; I -0.31 2.59 0.67; Cu 2.30 0.11 -1.95; Cu 1.05 -2.05 -1.95; Cu 1.05 2.27 -1.93; Cu -1.45 -2.05 -1.93; Cu -1.44 2.29 -1.94; Cu -2.71 0.10 -1.94"}, "other site 1": {"energy_over_the_lowest_site_eV": 0.371, "nearest_neighbours_A": "1 Cu at 2.42, 1 Cu at 2.59, 1 I at 2.64, 1 I at 2.72, 1 I at 2.73, 1 Cu at 2.85", "height_over_the_clean_slab's_outermost_atom_A": -0.22, "most_displaced_atom_of_the_slab": "I, by 1.82 Å, with its neighbours 1 W at 2.73, 1 Cu at 2.73 Å", "adatom's_Bader_charge_e": 0.88, "adatom's_Hirshfeld_moment_muB": 1.74, "cell's_moment_muB": 2.45, "change_in_the_work_function_eV": -0.28, "atoms_around_the_adatom_A": "W 0.00 0.00 0.00; Cu 0.34 0.97 -2.19; Cu -0.93 -1.24 -2.07; I -2.14 1.24 0.91; I 2.34 1.17 0.73; I 0.87 -2.52 0.56; Cu 1.59 -1.24 -2.02; Cu -2.15 0.93 -1.88; Cu 2.86 0.94 -1.93; Cu -0.90 3.10 -2.05; Cu 0.35 -3.44 -1.96; Cu 1.61 3.11 -2.05; Cu -3.41 -1.26 -1.98"}, "rearranged structure": {"energy_over_the_lowest_site_eV": -0.016, "nearest_neighbours_A": "1 Cu at 2.50, 1 Cu at 2.63, 1 I at 2.78, 1 I at 2.79, 1 I at 2.81, 1 I at 2.82, 1 Cu at 2.90", "height_over_the_clean_slab's_outermost_atom_A": -0.13, "most_displaced_atom_of_the_slab": "I, by 2.12 Å, with its neighbours 1 Cu at 2.76, 1 W at 2.81, 1 Cu at 2.82 Å", "adatom's_Bader_charge_e": 0.87, "adatom's_Hirshfeld_moment_muB": 2.14, "cell's_moment_muB": 3.1, "change_in_the_work_function_eV": -0.37, "atoms_around_the_adatom_A": "W 0.00 0.00 0.00; Cu -0.65 -0.83 -2.26; Cu 0.59 1.35 -2.18; I 2.68 -0.52 0.48; I -2.70 0.54 0.43; I -0.58 -2.72 0.39; I 0.55 2.75 0.31; Cu 1.85 -0.82 -2.07; Cu -1.91 1.34 -2.07; Cu 0.61 -3.03 -2.08; Cu -3.19 -0.83 -2.08; Cu 3.14 1.35 -2.12; Cu -1.92 -3.02 -2.07; Cu -0.66 3.56 -2.08"}}, "in_the_other_searches": {"PBEsol": {"lowest site": {"nearest_neighbours_A": "1 Cu at 2.40, 1 Cu at 2.54, 1 I at 2.59, 1 I at 2.69, 1 I at 2.70, 1 Cu at 2.81", "size_of_the_adatom's_moment_muB": 1.11}, "saddle of the easiest hop": {"nearest_neighbours_A": "1 Cu at 2.35, 1 Cu at 2.49, 1 I at 2.64, 1 I at 2.66, 1 Cu at 2.77", "size_of_the_adatom's_moment_muB": 1.63}}, "RPBE": {"lowest site": {"nearest_neighbours_A": "3 Cu at 2.66, 1 I at 2.78, 2 I at 2.82, 1 I at 2.84", "size_of_the_adatom's_moment_muB": 1.9}, "saddle of the easiest hop": {"nearest_neighbours_A": "1 Cu at 2.49, 1 Cu at 2.61, 1 I at 2.68, 1 I at 2.73, 1 I at 2.76, 1 Cu at 2.93", "size_of_the_adatom's_moment_muB": 1.59}}}, "clean_surface": {"work_function_eV": {"r²SCAN+rVV10": 4.79, "PBEsol": 4.62, "RPBE": 4.7}}, "free_atom": {"moment_muB": {"r²SCAN+rVV10": 6.0, "PBEsol": 6.0, "RPBE": 6.0}, "note": "Each is that method's lowest state, while the real atom has 4 unpaired electrons (by ASE's table)."}, "notes_on_the_results": {"doubts": ["In PBEsol another search's lowest site relaxed into a rearranged structure, 0.47 eV under its own. So its barriers are those of a metastable adatom.", "The search met a structure in which the atom has gone beneath the surface, or displaced or reacted with its atoms, and which is 0.47 eV lower in PBEsol. So any barriers are those of a metastable adatom, and the barrier to that structure, which wasn't calculated, may be lower.", "In PBEsol and RPBE a path between sites that is lower than the hop leads down into a rearranged structure, on the corrected potential. It wasn't counted as a hop, so the atom may well sink or react before it hops, and no rates are given.", "The separate search in PBEsol and RPBE gave a lower barrier for hopping in the easiest direction. Its saddle isn't quite r²SCAN+rVV10's, so the difference may be a missed path's, and not the functional's.", "The methods give the adatom unlike spins at its lowest site, with 2.2 μB in r²SCAN+rVV10, 1.1 μB in PBEsol and 1.9 μB in RPBE."]}, "run_times": ["r²SCAN+rVV10 relaxation of a bulk metal in the DFT code (1 atoms): 8 s on 8 vCPUs (AMD EPYC).", "r²SCAN+rVV10 relaxation of a clean slab (68 atoms): 356 s on 16 vCPUs (AMD EPYC).", "search for sites and paths on the learned potential PET-MAD-S v1.6.0 (69 atoms): 652 s on 8 vCPUs (AMD EPYC).", "r²SCAN+rVV10 single points that steer the search in the DFT code, 47 runs (69 atoms): 80 to 445 s each on 16 vCPUs (AMD EPYC, AMD EPYC 9755, Intel Xeon, Intel Xeon 6975P-C, Intel Xeon Platinum 8175M).", "search for sites and paths on the learned potential PET-OMat-S v1.0.0, corrected to the DFT points so far (69 atoms): 1,767 s on 8 vCPUs (AMD EPYC).", "search for sites and paths on the learned potential PET-OMat-S v1.0.0, corrected to the DFT points so far, 22 runs (69 atoms): 368 to 2,313 s each on 16 vCPUs (AMD EPYC, Intel Xeon).", "r²SCAN+rVV10 points that settle a minimum, and its search for lower states, in the DFT code, 3 runs (69 atoms): 371 to 694 s each on 16 vCPUs (AMD EPYC, Intel Xeon).", "r²SCAN+rVV10 points that settle a saddle, and its search for lower states, in the DFT code, 5 runs (69 atoms): 439 to 1,108 s each on 16 vCPUs (AMD EPYC, Intel Xeon).", "r²SCAN+rVV10 single point of a clean slab, with the search for lower states, in the DFT code (68 atoms): 346 s on 16 vCPUs (AMD EPYC).", "r²SCAN+rVV10 states of a free atom in the DFT code (1 atoms): 31 s on 8 vCPUs (AMD EPYC).", "PBEsol relaxation of a bulk metal in the DFT code (1 atoms): 7 s on 8 vCPUs (AMD EPYC).", "PBEsol relaxation of a clean slab, 2 runs (68 atoms): 26 to 322 s each on 16 vCPUs (AMD EPYC).", "PBEsol single point of a clean slab, with the search for lower states, in the DFT code (68 atoms): 230 s on 16 vCPUs (AMD EPYC).", "PBEsol states of a free atom in the DFT code (1 atoms): 13 s on 8 vCPUs (AMD EPYC).", "PBEsol points that settle a minimum, and its search for lower states, in the DFT code, 6 runs (69 atoms): 182 to 741 s each on 16 vCPUs (AMD EPYC, Intel Xeon).", "PBEsol points that settle a saddle, and its search for lower states, in the DFT code, 7 runs (69 atoms): 210 to 516 s each on 16 vCPUs (AMD EPYC, Intel Xeon).", "PBEsol single points that steer the search in the DFT code, 23 runs (69 atoms): 66 to 454 s each on 16 vCPUs (AMD EPYC, Intel Xeon).", "RPBE relaxation of a bulk metal in the DFT code (1 atoms): 6 s on 8 vCPUs (AMD EPYC).", "RPBE relaxation of a clean slab, 2 runs (68 atoms): 28 to 236 s each on 16 vCPUs (AMD EPYC).", "RPBE single point of a clean slab, with the search for lower states, in the DFT code (68 atoms): 294 s on 16 vCPUs (AMD EPYC).", "RPBE states of a free atom in the DFT code (1 atoms): 13 s on 8 vCPUs (AMD EPYC).", "RPBE points that settle a minimum, and its search for lower states, in the DFT code, 8 runs (69 atoms): 258 to 1,082 s each on 16 vCPUs (AMD EPYC, Intel Xeon).", "RPBE points that settle a saddle, and its search for lower states, in the DFT code, 15 runs (69 atoms): 155 to 1,915 s each on 16 vCPUs (AMD EPYC, Intel Xeon).", "RPBE single points that steer the search in the DFT code, 45 runs (69 atoms): 49 to 233 s each on 16 vCPUs (AMD EPYC, AMD EPYC 9755, Intel Xeon, Intel Xeon Platinum 8488C).", "r²SCAN+rVV10 points that settle a minimum, and its search for lower states, in the DFT code (69 atoms): 56 s on one H100.", "PBEsol points that settle a minimum, and its search for lower states, in the DFT code (69 atoms): 45 s on one H100.", "RPBE points that settle a minimum, and its search for lower states, in the DFT code (69 atoms): 46 s on one H100."]}